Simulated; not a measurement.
{"formula": "AgPd3O6", "space_group": "Cmmm", "property": "electric field gradients and quadrupole couplings", "method": {"name": "r²SCAN", "program": "dft", "known_error": "In our tests on 74 crystals, none a known magnet or with a U, 83 quadrupole couplings lay typically 10% from the measured ones, but small ones can be far off, and in four salts with nearly degenerate d orbitals Fe's Mössbauer splittings were mostly 1.6 to 3 times too large."}, "notes": ["The gradients are for atoms at rest. Vzz is the tensor's principal value of largest size. A coupling is the size of eQVzz/h, for the isotope's tabulated quadrupole moment Q (Stone, IAEA, INDC(NDS)-0833, 2021). A site's number counts its element's sites in the structure's order.", "The gradients are those of the magnetic state, whose order, uneven filling of the orbitals or slight distortion can give a site a gradient or an asymmetry that the structure's symmetry forbids. Where it makes a site's atoms differ, the largest is given. An NQR line leaves out the hyperfine field of that order, which would split it.", "The remaining notes are on the crystal's structure and ground state.", "Without a U, r²SCAN can turn an insulating oxide or halide with moments into a metal.", "r²SCAN can give a metal moments that are too large, or that the real one lacks, and can choose the wrong order."], "caution": "Some of these results are doubtful; see the notes after them.", "structure": {"cell": {"a": 7.262, "b": 10.221, "c": 3.081}, "sites": [["Ag", "2a", 0, 0, 0], ["Pd", "2b", 0.5, 0, 0], ["Pd", "4f", 0.25, 0.25, 0.5], ["O", "4j", 0, 0.1617, 0.5], ["O", "8p", 0.2012, 0.3711, 0]], "relaxed_in": "r²SCAN", "starting_structure": "a calculated one from the Open Quantum Materials Database"}, "values": {"sites": {"Ag": {"Vzz_1e21_V_per_m2": 10.3, "asymmetry": 0.82}, "Pd1": {"Vzz_1e21_V_per_m2": null}, "Pd2": {"Vzz_1e21_V_per_m2": null}, "O1": {"Vzz_1e21_V_per_m2": -9.79, "asymmetry": 0.53, "Vzz_axis": "along c", "isotope": "17O", "quadrupole_coupling_size_MHz": 6.06, "highest_NQR_line_MHz": 1.73}, "O2": {"Vzz_1e21_V_per_m2": -11.3, "asymmetry": 0.0, "Vzz_axis": "at 71° to its shortest bond (to Pd)", "isotope": "17O", "quadrupole_coupling_size_MHz": 7.0, "highest_NQR_line_MHz": 2.1}}}, "ground_state": {"method": "r²SCAN", "program": "dft", "energy_above_hull_meV_per_atom": 0, "magnetic_order": "ferromagnetic"}, "notes_on_the_results": {"notes": ["In 10²¹ V/m², Vzz comes out as +1.95 (asymmetry 0.13) at Pd1 and −2.92 (asymmetry 0.58) at Pd2. That isn't given as a value, since it's what is left of large parts that cancel, on which our codes have disagreed.", "By Löwdin's projections, O1's p orbital along the axis of Vzz holds 1.76 electrons, and the two across it 1.55 each on average; O2's p orbital along the axis of Vzz holds 1.80 electrons, and the two across it 1.54 each on average. These counts move charge from anions to cations, so they compare only between sites with like neighbours, and to about 0.03 electron. In our tests such counts followed large changes of a gradient, but not always those of about 10%.", "At Ag, a coarser mesh of k-points may change the gradient by up to a quarter, or by 0.04 × 10²¹ V/m² where it is small.", "Where the asymmetry is near 1, Vzz's sign and axis say little."]}, "run_times": {"this_property": ["r²SCAN single point with electric field gradients, 2 runs (10 atoms, spin-polarised): 44 s (1,700 k-points) and 97 s (3,328 k-points) on 16 vCPUs (AMD EPYC).", "r²SCAN single point (10 atoms, 768 k-points, spin-polarised): 32 s on 16 vCPUs (AMD EPYC).", "Together these used 46 vCPU-minutes."]}}